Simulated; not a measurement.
{"formula": "Co2HfGe", "space_group": "Cmcm", "property": "orbital make-up of the electronic states", "method": {"name": "r²SCAN, with Löwdin's projections of the states", "program": "our DFT code", "known_error": "In our tests on 61 crystals, our DFT code and VASP agreed within 0.05 eV on a centre and 1 point on a share nine times in ten, but another choice of orbitals often changes a share by 10 to 60% of itself, and typically moves a centre by 0.1 eV, or by 0.3 for an early metal's d and 0.7 for a metal's p."}, "notes": ["Our DFT code projects the states on free atoms' orbitals, made orthogonal by Löwdin's method, and our own script averages over energy, so counts and shares are approximate.", "A shell's centre is the mean energy of the middle 80% of its filled states, over all its element's atoms, and its marks are the means around their 10% and 90% points. Its count includes its share of the bonds, so a formally empty shell has one too.", "Energies are from the valence-band top, and states are counted down to −12 eV, or −17 for Hf 5d, Ge 4s and Ge 4p. A shell may have gaps between its marks, so its centre is a mean and needn't be a level. Weight in a distant band can pull a mark far out, and the centre too.", "The shares of the highest filled and the lowest empty state are means over any states that are degenerate with them. Those within 0.3 eV can differ, since a flatter band nearby can outweigh that state.", "The rest of the states lies in shells that aren't named, such as most elements' outer s, or in no orbital, as between the atoms. Most metals' empty p shells aren't projected on, so their neighbours' counts and shares take in part of that weight.", "These states are calculated without spin–orbit coupling, which would split Hf 5d.", "The remaining notes are on the crystal's structure and ground state.", "r²SCAN puts the magnetic metals Cr, Fe and Co too low in energy beside many of their compounds, so one that has been made can seem unstable, most of all where that element is among its competing phases.", "r²SCAN can choose the wrong magnetic order, or give one to a crystal that really has none."], "caution": "The crystal's structure or ground state is in some doubt; see the notes after the results.", "values": {"filled_shells": {"Co 3d": {"electrons_per_atom": 7.8, "centre_eV": -2.34, "lower_mark_eV": -4.0, "upper_mark_eV": -1.0}, "Hf 5d": {"electrons_per_atom": 3.2, "centre_eV": -2.68, "lower_mark_eV": -6.1, "upper_mark_eV": -0.9}, "Ge 4s": {"electrons_per_atom": 1.4, "centre_eV": -9.81, "lower_mark_eV": -11.5, "upper_mark_eV": -4.7}, "Ge 4p": {"electrons_per_atom": 3.2, "centre_eV": -4.16, "lower_mark_eV": -6.5, "upper_mark_eV": -1.4}}, "shares_within_0.3_eV_of_the_valence_band_top_percent": {"Co 3d": 51, "Hf 5d": 17, "Ge 4p": 8, "Ge 4s": 1, "the rest": 22}, "shares_within_0.3_eV_of_the_conduction_band_bottom_percent": {"Co 3d": 62, "Hf 5d": 20, "Ge 4p": 13, "Ge 4s": 1, "the rest": 4}, "shares_of_the_highest_filled_state_percent": {"Co 3d": 41, "Hf 5d": 15, "Ge 4p": 9, "the rest": 34}, "shares_of_the_lowest_empty_state_percent": {"Co 3d": 57, "Hf 5d": 23, "Ge 4p": 16, "Ge 4s": 1, "the rest": 3}}, "structure": {"cell": {"a": 3.213, "b": 10.235, "c": 6.902}, "sites": [["Co", "8f", 0, 0.1339, 0.0469], ["Hf", "4c", 0, 0.4679, 0.25], ["Ge", "4c", 0, 0.7415, 0.25]], "relaxed_in": "r²SCAN", "starting_structure": "a calculated one from the Alexandria database"}, "ground_state": {"method": "r²SCAN", "program": "our DFT code", "energy_above_hull_meV_per_atom": 49, "magnetic_order": "antiferromagnetic"}, "notes_on_the_results": {"notes": ["The remaining notes are on the crystal's structure and ground state.", "Another structure of this formula, one built by analogy with a form of Co₂TiGe, in space group Fm-3m, lies 9 meV per atom below the crystal.", "Calculated moments can open a gap as narrow as this crystal's in one that is really a metal, as r²SCAN's do in TaSe₂, though a real gap may also be wider."]}, "run_times": {"this_property": ["Our DFT code, r²SCAN single point with density of states (8 atoms, 500 k-points, 2,592-point k-mesh for the density of states, spin-polarised): 2.8 min on 16 vCPUs (Intel Xeon)."]}}